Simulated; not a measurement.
{"formula": "Hf2TiNi4Sb4", "space_group": "I-42m", "property": "Mössbauer parameters", "of": {"nucleus": "121Sb"}, "method": {"name": "r²SCAN", "program": "dft", "known_error": "In our tests its isomer shifts missed 16 measured ones by 0.5 mm/s on average, and its quadrupole couplings missed 83 measured ones of various elements, three of them Sb's, by 10% in the median."}, "notes": ["The parameters are for atoms at rest. Velocities are for the γ ray of 37.13 keV. The coupling is eQVzz, for the ground level's tabulated quadrupole moment Q of −543 mb (Stone, IAEA, INDC(NDS)-0833, 2021). A site's number counts its element's sites in the structure's order.", "The isomer shift is against InSb, from the density at the nucleus by a straight line that is fitted to the measured shifts of 16 sites. In our tests that line put InSb itself at +0.47 mm/s, and not at zero. How well it ranks similar crystals hasn't been tested.", "Spin–orbit coupling is left out, which can move the gradients at and beside Hf and Sb. In our tests it moved some heavy elements' by next to nothing, and Bi's in Bi₂Se₃ by over half.", "Where the asymmetry is near 1, the signs and Vzz's axis say little."], "caution": "Some of these results are doubtful; see the notes after them.", "structure": {"cell": {"a": 5.988, "c": 11.842}, "sites": [["Hf", "4d", 0, 0.5, 0.25], ["Ti", "2a", 0, 0, 0], ["Ni", "8i", 0.2344, 0.2344, 0.1264], ["Sb", "4c", 0, 0.5, 0], ["Sb", "4e", 0, 0, 0.2637]], "relaxed_in": "r²SCAN", "starting_structure": "a calculated one from the Open Quantum Materials Database"}, "values": {"sites": {"Sb1": {"isomer_shift_mm_per_s": 2.27, "quadrupole_coupling_mm_per_s": 2.67, "Vzz_1e21_V_per_m2": -6.08, "asymmetry": 0.76, "Vzz_axis": "along c"}, "Sb2": {"isomer_shift_mm_per_s": 2.37, "quadrupole_coupling_mm_per_s": 3.06, "Vzz_1e21_V_per_m2": 6.98, "asymmetry": 0.99}}, "mean_isomer_shift_mm_per_s": 2.32}, "ground_state": {"method": "r²SCAN", "program": "dft", "energy_above_hull_meV_per_atom": 9, "magnetic_order": "none"}, "notes_on_the_results": {"notes": ["At Sb2 the asymmetry is so near 1 that the quadrupole coupling and Vzz have no sign.", "By Löwdin's projections, Sb1's valence shell holds 1.57 s and 3.84 p electrons, of which the p orbital along the axis of Vzz holds 1.29 electrons, and the two across it 1.28 each on average; Sb2's valence shell holds 1.52 s and 3.74 p electrons, of which the p orbital along the axis of Vzz holds 1.29 electrons, and the two across it 1.23 each on average. These counts move charge from anions to cations, so they compare only between sites with like neighbours, and to about 0.03 electron. In our tests an imbalance of under 0.2 electron followed the gradient poorly. In a few test crystals an s electron was worth about −19 mm/s of shift, and a p electron +1.", "The remaining notes are on the crystal's structure and ground state.", "Without spin–orbit coupling, a narrow gap in r²SCAN of a compound of Sb, Te, Hg or Tl can be too wide as well as too narrow."]}, "run_times": {"this_property": ["r²SCAN single point with electric field gradients (11 atoms, 200 k-points): 27 s on 4 vCPUs (AMD EPYC).", "r²SCAN single point (11 atoms, 200 k-points): 34 s on 4 vCPUs (AMD EPYC).", "Together these used 4.1 vCPU-minutes."]}}